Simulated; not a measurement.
{"formula": "Ga2AlSb3", "space_group": "I-4m2", "property": "point defect", "of": {"defect": "Al vacancy"}, "method": {"name": "r²SCAN+rVV10 supercell at one k-point, searched from several starting structures in PBEsol, corrected for its size, and set against HSE06's band edges", "program": "VASP 6.6.1, with our DFT code for the band edges and the permittivity, and pydefect 0.10.1 for the correction", "known_error": "This sort of defect wasn't checked systematically, but donors' levels deeper than 0.1 eV were 0.4 eV from measured ones on average, and anion vacancies' 0.6 eV; formation energies were 0.5 eV off for Schottky and Frenkel pairs, nearly all in halides, and a like calculation of neutral oxygen vacancies was 0.8 eV off."}, "notes": ["Charges from +1 to −3 were calculated, in a supercell of 54 atoms whose images lie 13.0 Å apart. There, at one mean-value k-point, away from Γ, VASP relaxed eleven defect structures with PBEsol, and then, with r²SCAN+rVV10, the best at each charge that the defect held. A relaxation stops, often at its first step in the second functional, once it is predicted to gain under 4 meV more in the first or 8 meV in the second, and that gain is counted. One that runs out of steps may have up to 50 meV left. The size correction (after Kumagai and Oba) uses a static permittivity of 14.3 to 14.4 by axis.", "At a charge of −1 or above, the vacancy's holes can bond the anions around it in many ways. So further starting structures brought those anions together, or moved one towards the empty site. The most promising new structures, if any, were also relaxed in r²SCAN+rVV10, and count where it finds them clearly lower. A still lower one isn't ruled out.", "The remaining notes are on the crystal's structure and ground state.", "Without spin–orbit coupling, a narrow gap in r²SCAN+rVV10 of a compound of Sb, Te, Hg or Tl can be too wide as well as too narrow.", "With spin–orbit coupling a gap in r²SCAN+rVV10 is usually too narrow, so it needn't be nearer the real one than the gap without."], "caution": "Some of these results are doubtful; see the notes after them.", "values": {"host_band_gap_eV": 1.18, "stable_charges": null, "transition_levels": [{"charges": "-1/-2", "above_valence_band_eV": null, "below_conduction_band_eV": null}, {"charges": "-2/-3", "above_valence_band_eV": 0.69, "below_conduction_band_eV": 0.49}], "formation_energy_with_fermi_level_at_valence_band_top_eV": {"-1": null, "-2": 2.75, "-3": 3.44}, "formation_energy_with_fermi_level_in_mid_gap_eV": 1.57, "growth_for_these_energies": {"favours_the_defect": "most", "chemical_potentials_from_elements_at_0_K_eV": {"Al": -0.47}, "in_equilibrium_with": ["elemental Sb", "solid AlSb from the Materials Project"]}, "opposite_growth": {"chemical_potentials_from_elements_at_0_K_eV": {"Al": -0.06}, "in_equilibrium_with": ["elemental Ga", "solid AlSb from the Materials Project", "solid GaSb from the Materials Project"], "adds_to_formation_energy_eV": 0.41}, "unpaired_electrons": {"-2": 1, "-3": 0}}, "structure": {"cell": {"a": 4.329, "c": 18.37}, "sites": [["Ga", "4e", 0, 0, 0.3328], ["Al", "2a", 0, 0, 0], ["Sb", "2c", 0, 0.5, 0.25], ["Sb", "4f", 0, 0.5, 0.584]], "relaxed_in": "r²SCAN+rVV10", "starting_structure": "a guess, made by putting other elements into another crystal's structure, and relaxing or resizing it with learned potentials"}, "ground_state": {"method": "r²SCAN+rVV10", "program": "our DFT code", "energy_above_hull_meV_per_atom": 3, "magnetic_order": "none"}, "notes_on_the_results": {"notes": ["Aligned by the mean electrostatic potential, HSE06's valence-band top lies 0.16 eV below r²SCAN+rVV10's, and its conduction-band bottom 0.19 eV above r²SCAN+rVV10's, whose gap is 0.83 eV with the supercell's settings. These values leave out spin–orbit coupling, which narrows the ground state's gap by 0.21 eV. Unless it is said below, a deep level stays put while those edges move, so its depth changes by that edge's shift.", "At a charge of −2 the hole has a wide orbital made of the band's own states, so that hole's energy is counted from the valence-band top, and moves with it from r²SCAN to HSE06.", "At a charge of −3, its 4 nearest Sb (at first 2.66 Å away) move by 0.2 to 0.5 Å inwards. At a charge of −2, with one unpaired electron and 49% of the atoms' spin on three Sb, its 4 nearest Sb (at first 2.66 Å away) move by 0.2 to 0.5 Å inwards. At a charge of +1, one Sb atom nearby moves 2.1 Å, into the empty site, and then has 3 Sb at 2.90 to 2.93 Å and 1 Ga at 3.36 Å.", "These energies put the crystal 3 meV per atom above its competing phases of other formulas, which is within the functional's error, so it is taken as level with them, which narrows the chemical potentials' range or fixes them.", "The following capture's numbers are only for information, and aren't settled, since a carrier has a wide orbital, which so small a cell confines. At a charge of −3 the defect can capture a hole from the valence-band top, which frees 0.69 eV. The atoms then move, by 1.8 amu^½ Å in mass-weighted distance, and give 0.07 eV to phonons, so the emission peaks at 0.62 eV. They relax too little within the cell for the phonons' energy to be told from noise, but by a classical estimate the band is 0.14 eV wide at half its height at 300 K. As it came, that energy is 21 meV, for a Huang–Rhys factor of 3.2, which is only for information. The two states' parabolas cross 1.5 eV up, which is the classical barrier to capture without light. Any error in HSE06's gap passes into these energies.", "These further numbers aren't settled. By r²SCAN+rVV10's own states, at +1, −2 and −3, (+1/−2) lies 0.20 eV above the valence-band top. A carrier in a wide orbital is counted from its band edge there, and moves with it from r²SCAN to HSE06. The energy of so spread a hole depends on the cell. At its one k-point, the perfect crystal's highest filled level lies 0.13 eV below the valence-band top.", "Whether a charge more positive than −1 is stable isn't known, since that turns on an energy that this method can't give.", "These numbers aren't settled, and are only for information. The charges that came out stable are +1, −2 and −3. With the Fermi level at the valence-band top, the formation energy came out at 2.17 eV at a charge of +1 and 2.68 eV or less at −1. A bound isn't a run's energy, but that of the next charge with a weakly bound carrier added. Counted from the valence-band top, the runs put the level (+1/−2) at 0.20 eV.", "With the Fermi level less than 0.03 eV below the conduction-band bottom its energy is below zero, so it would form until it had pushed the Fermi level back.", "At a charge of +1 it has in effect become Sb on Al's site beside a vacancy of Sb. No barrier to that change was calculated, so a plain vacancy may persist, with other levels. Only the nearest neighbours are listed, so longer bonds may be left out."]}, "run_times": {"this_property": ["Our DFT code, r²SCAN single point, 2 runs (6 atoms): 6 s (64 k-points) and 9 s (243 k-points) on 4 vCPUs (AMD EPYC).", "Our DFT code, r²SCAN single point with band energies, 3 runs (6 atoms, 147 k-points): from 7 s (bands at 4 k-points) to 14 s (bands at 92 k-points) on 4 vCPUs (AMD EPYC), summing to 29 s.", "Our DFT code, HSE06 single point with band energies (6 atoms, 147 k-points, bands at 3 k-points): 72 s on 16 vCPUs (AMD EPYC).", "Our DFT code, r²SCAN DFPT Γ-point phonons, permittivity and Born charges with their ground state (6 atoms, 147 k-points, 1,176-point k-mesh for the density and further k-points of its own for the field's response): 53 s on 16 vCPUs (AMD EPYC).", "pydefect, finite-size charge corrections, 15 runs: 2 s each on 4 vCPUs (Intel Xeon), summing to 30 s.", "Its runs, timed or not, include those on the perfect crystal, and any on an element, but not those behind its hull of competing phases."]}}